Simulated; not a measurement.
{"formula": "Sr2MgBiSb", "space_group": "Cmc2_1", "property": "point defect", "of": {"defect": "La on Sr's site", "site": ["Sr", "4a", 0, 0.0262, 0]}, "method": {"name": "r²SCAN+rVV10 supercell at one k-point, searched from several starting structures in PBEsol, corrected for its size, and set against HSE06's band edges", "program": "VASP 6.6.1, with our DFT code for the band edges and the permittivity, and pydefect 0.10.1 for the correction"}, "notes": ["Charges from +1 to −1 were calculated, in a supercell of 50 atoms whose images lie 12.2 Å apart. There, at one mean-value k-point, away from Γ, VASP relaxed twelve defect structures with PBEsol, and then, with r²SCAN+rVV10, the best at each charge that the defect held. A relaxation stops, often at its first step in the second functional, once it is predicted to gain under 4 meV more in the first or 8 meV in the second, and that gain is counted. One that runs out of steps may have up to 50 meV left. The size correction (after Kumagai and Oba) uses a static permittivity of 14.9 to 15.8 by axis. Of two sites it is on the one that is lowest at a charge of +1, by 0.16 eV in PBEsol. Its other charges were started only there, and on another site its levels may differ.", "Only the nearest neighbours are listed, so longer bonds may be left out.", "The remaining notes are on the crystal's structure and ground state.", "Without spin–orbit coupling, the gap in r²SCAN+rVV10 of a compound of Pb, Bi or Po can be far wider than the real one, as it is in PbTe and Bi₂Te₃.", "With spin–orbit coupling a gap in r²SCAN+rVV10 is usually too narrow, so it needn't be nearer the real one than the gap without."], "caution": "Some of these results are doubtful; see the notes after them.", "structure": {"cell": {"a": 4.822, "b": 18.128, "c": 7.845}, "sites": [["Sr", "4a", 0, 0.0262, 0], ["Sr", "4a", 0, 0.1993, 0.3149], ["Mg", "4a", 0, 0.4051, 0.1557], ["Bi", "4a", 0, 0.173, 0.7501], ["Sb", "4a", 0, 0.4371, 0.7875]], "relaxed_in": "r²SCAN+rVV10", "starting_structure": "a calculated one from the Open Quantum Materials Database"}, "values": {"host_band_gap_eV": 1.18, "stable_charges": [1, 0], "transition_levels": [{"charges": "+1/0", "above_valence_band_eV": 1.16, "below_conduction_band_eV": 0.02, "kind": "shallow donor"}], "formation_energy_with_fermi_level_at_valence_band_top_eV": {"+1": -0.4, "0": 0.76}, "formation_energy_with_fermi_level_in_mid_gap_eV": 0.19, "growth_for_these_energies": {"favours_the_defect": "most", "chemical_potentials_from_elements_at_0_K_eV": {"La": -1.12, "Sr": -0.89}, "in_equilibrium_with": ["elemental Mg", "solid Sr₂MgBi₂ from OQMD", "solid LaSb from the Materials Project"]}}, "ground_state": {"method": "r²SCAN+rVV10", "program": "our DFT code", "energy_above_hull_meV_per_atom": 0, "magnetic_order": "none"}, "notes_on_the_results": {"notes": ["Aligned by the mean electrostatic potential, HSE06's valence-band top lies 0.15 eV below r²SCAN+rVV10's, and its conduction-band bottom 0.04 eV above r²SCAN+rVV10's, whose gap is 0.98 eV with the supercell's settings. These values leave out spin–orbit coupling, which narrows the ground state's gap by 0.34 eV. Unless it is said below, a deep level stays put while those edges move, so its depth changes by that edge's shift.", "The level (+1/0) is shallow: no deeper state of its electron was found by a search that began in PBEsol, and a hydrogen-like model with a calculated band mass of 0.3 free-electron masses binds it by roughly 0.017 eV.", "At a charge of +1, it has 1 Bi at 3.23 Å, 4 Sb at 3.26 to 3.31 Å, 4 Mg at 3.48 to 3.86 Å and 1 Sr at 4.06 Å, where Sr had 1 Bi at 3.31 Å, 4 Sb at 3.36 Å, 4 Mg at 3.48 to 3.83 Å and 1 Sr at 3.99 Å.", "Where La has a partly filled d or f shell, its levels are less sure, since r²SCAN misplaces such a shell. At a charge of −1 the extra electrons spread widely from each of the search's usual starting structures that settled in PBEsol, whose conduction band lies too low. So four distorted starting structures were relaxed again at a k-point where that band lies 0.16 eV higher. None gave a settled structure with those electrons localised in the gap. A DX centre isn't ruled out.", "With the Fermi level at the valence-band top, the formation energy is 2.57 eV at a charge of −1. By these runs that charge is never stable, and in a larger cell the defect may not keep it.", "With the Fermi level less than 0.40 eV above the valence-band top its energy is below zero, so it would form until it had pushed the Fermi level back."], "on_the_method": {"known_error": "Twenty donors' levels were 0.15 eV from measured ones on average, but the seven deeper than 0.1 eV were 0.4 off and the worst 1.4; formation energies were 0.5 eV off for Schottky and Frenkel pairs, nearly all in halides, and a like calculation of neutral oxygen vacancies was 0.8 eV off."}}, "run_times": {"this_property": ["Our DFT code, r²SCAN single point, 2 runs (10 atoms): 14 s (36 k-points) and 28 s (144 k-points) on 4 vCPUs (AMD EPYC).", "Our DFT code, r²SCAN single point with band energies, 2 runs (10 atoms, 36 k-points): 17 s (bands at 17 k-points) and 34 s (bands at 62 k-points) on 4 vCPUs (AMD EPYC).", "Our DFT code, HSE06 single point with band energies (10 atoms, 48 k-points, bands at 1 k-point): 2.0 min on 16 vCPUs (AMD EPYC).", "Our DFT code, r²SCAN single point with band energies (10 atoms, 48 k-points, bands at 4 k-points): 8 s on 4 vCPUs (AMD EPYC).", "Our DFT code, r²SCAN DFPT Γ-point phonons, permittivity and Born charges with their ground state (10 atoms, 80 k-points, 270-point k-mesh for the density and further k-points of its own for the field's response): 1.7 min on 16 vCPUs (AMD EPYC).", "pydefect, finite-size charge corrections, 13 runs: 2 to 3 s each on 4 vCPUs, summing to 27 s.", "Its runs, timed or not, include those on the perfect crystal, and any on an element, but not those behind its hull of competing phases."]}}